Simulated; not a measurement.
{"formula": "LaPt2Zn9", "space_group": "I4_1/amd", "property": "Bader charges", "method": {"name": "r²SCAN, with Bader's analysis of the density", "program": "our DFT code", "known_error": "In our tests on over 100 crystals, our DFT code's and VASP's mean charges of an element differed by 0.01 e in the median, and by about 0.3 e at most, in perchlorates, where our DFT code's match a calculation with all the electrons."}, "notes": ["Sites are numbered by element in the order of the structure's list, and are given only where an element's atoms differ by 0.05 e or more.", "A Bader charge is not an oxidation state: in a salt it's usually smaller, and in an alloy it also counts how the atoms share the space.", "Our own script averages the atoms' charges, and gives any maximum of the density on a bond between two like atoms of a non-metal or metalloid to those atoms.", "Electrons between the atoms, as in an electride, count as an atom's unless the density has a maximum there.", "The values leave out spin–orbit coupling."], "structure": {"origin_choice": 2, "cell": {"a": 10.577, "c": 6.888}, "sites": [["La", "4a", 0, 0.75, 0.125], ["Pt", "8d", 0, 0, 0.5], ["Zn", "4b", 0, 0.25, 0.375], ["Zn", "32i", 0.1228, 0.0423, 0.1811]], "relaxed_in": "r²SCAN", "starting_structure": "a calculated one from the Alexandria database"}, "values": {"mean_charges_e": {"La": 1.5, "Pt": -1.25, "Zn": 0.11}, "charges_of_unlike_sites_e": {"Zn1": 0.37, "Zn2": 0.08}, "mean_basin_volumes_Å3": {"La": 22.5, "Pt": 21.7, "Zn": 14.1}}, "ground_state": {"method": "r²SCAN", "program": "our DFT code", "energy_above_hull_meV_per_atom": 0, "magnetic_order": "none"}, "run_times": {"this_property": ["Our DFT code, r²SCAN single point with Bader charges (24 atoms, 256 k-points): 29 s on 16 vCPUs (AMD EPYC)."]}}